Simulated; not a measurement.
{"formula": "Bi2FeGaO6", "space_group": "P1", "property": "surface energy and band edges", "of": {"face": "(1 0 -1)", "terminations": ["O, with O at 0.84 Å beneath it as cut", "O, with Fe at 0.81 Å beneath it as cut"]}, "method": {"name": "r²SCAN+U (U = 2.5 eV on Fe) on a slab", "program": "dft"}, "notes": ["The cut isn't flat, but goes round some atoms.", "The slab's two sides differ, so its energy and stress are their means, and any pair of numbers is in the order of the terminations.", "With a U, the d or f electrons at a face may have several states, and no other was sought.", "The slab is bare and stoichiometric. A learned potential (PET-OMat) chose its cut.", "The values leave out spin–orbit coupling.", "The remaining notes are on the crystal's structure and ground state.", "In our tests on oxides, the gap in r²SCAN with a U missed measured ones by 0.5 eV on average, and was about as often too wide as too narrow.", "With spin–orbit coupling a gap in r²SCAN+U is usually too narrow, so it needn't be nearer the real one than the gap without.", "r²SCAN+U can choose the wrong magnetic order, or give one to a crystal that really has none."], "caution": "Some of these results are doubtful; see the notes after them.", "values": {"mean_surface_energy_J_per_m2": null, "ionisation_energy_eV": null, "electron_affinity_eV": null}, "structure": {"cell": {"a": 3.812, "b": 5.996, "c": 6.049, "alpha": 75.39, "beta": 87.4, "gamma": 87.63}, "sites": [["Bi", "1a", 0, 0, 0], ["Bi", "1a", -0.0485, 0.5078, 0.5097], ["Fe", "1a", 0.5426, 0.5333, 0.0449], ["Ga", "1a", 0.5436, 0.0289, 0.5475], ["O", "1a", 0.0449, 0.0831, 0.6183], ["O", "1a", 0.0405, 0.6066, 0.1032], ["O", "1a", 0.5599, 0.3389, 0.3614], ["O", "1a", 0.5432, 0.8669, 0.8722], ["O", "1a", 0.5854, 0.8196, 0.3733], ["O", "1a", 0.592, 0.3549, 0.8374]], "relaxed_in": "r²SCAN+U (U = 2.5 eV on Fe)", "starting_structure": "a calculated one from the Materials Project", "slab": {"atoms": 120, "thickness_A": 18.8, "surface_cell": {"a": 7.29, "b": 11.99, "gamma": 103.3}}}, "ground_state": {"method": "r²SCAN+U", "program": "dft", "energy_above_hull_meV_per_atom": 20, "magnetic_order": "antiferromagnetic"}, "notes_on_the_results": {"notes": ["As cut, the slab has an electric field inside, from a polar cut or from charge that passes between its sides, and it wasn't relaxed. Another termination of this face needn't have one. Such a field tilts a slab's levels, and makes its energy depend on its thickness. So its figures are unreliable, and none is given as a value.", "The cut breaks 9.4 Bi–O (2.36 to 2.59 Å), 4.7 Fe–O (2.01 to 2.03 Å) and 2.3 Ga–O (1.96 Å) bonds per nm², besides 4.7 Bi–O (2.70 to 2.71 Å) contacts, for the two new faces together."], "on_the_method": {"known_error": "None applies, since it gives no value."}}, "run_times": {"this_property": ["The learned potential PET-OMat, first guess at the structure, which DFT may not use (20 atoms): 10 s on 4 vCPUs (AMD EPYC).", "The learned potential PET-OMat, screening and relaxations of candidate slabs, 6 runs (at most 96 atoms): from 1.7 min (1 face) to 6.5 min (12 faces) on 16 vCPUs (AMD EPYC), summing to 19 min.", "r²SCAN+U single point, 26 runs (spin-polarised): from 9 s (20 atoms, 36 k-points) to 20 min (60 atoms, 64 k-points, cell with vacuum) on 16 vCPUs, summing to 2.9 h.", "r²SCAN+U single point, 4 runs (spin-polarised, cell with vacuum): from 36 min (100 atoms, 48 k-points) to 90 min (120 atoms, 40 k-points) on 32 vCPUs (Intel Xeon), summing to 3.5 h.", "r²SCAN+U single point with band energies (20 atoms, 3×3×3 k-mesh, bands at 1 k-point, spin-polarised): 14 s on 16 vCPUs (Intel Xeon).", "HSE06 single point with band energies (20 atoms, 3×3×3 k-mesh, bands at 2 k-points, spin-polarised): 84 s on 16 vCPUs (Intel Xeon).", "Together these used 166 vCPU-hours.", "These runs were for 10 cuts of its faces together."]}}